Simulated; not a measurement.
{"formula": "C16H14N4", "space_group": "P2_1/c", "property": "orbital make-up of the electronic states", "method": {"name": "r²SCAN+rVV10, with Löwdin's projections of the states", "program": "our DFT code", "known_error": "In our tests on 61 crystals, our DFT code and VASP agreed within 0.05 eV on a centre and 1 point on a share nine times in ten, but another choice of orbitals often changes a share by 10 to 60% of itself, and typically moves a centre by 0.1 eV, or by 0.3 for an early metal's d and 0.7 for a metal's p."}, "notes": ["Our DFT code projects the states on free atoms' orbitals, made orthogonal by Löwdin's method, and our own script averages over energy, so counts and shares are approximate.", "A shell's centre is the mean energy of the middle 80% of its filled states, over all its element's atoms, and its marks are the means around their 10% and 90% points. Its count includes its share of the bonds, so a formally empty shell has one too.", "What a shell has below the lowest energy that is counted, as in the 2s bands of N, O and F, is left out, so its count can be short.", "Energies are from the valence-band top, and states are counted down to −12 eV. A shell may have gaps between its marks, so its centre is a mean and needn't be a level. Weight in a distant band can pull a mark far out, and the centre too.", "The shares of the highest filled and the lowest empty state are means over any states that are degenerate with them. Those within 0.3 eV can differ, since a flatter band nearby can outweigh that state.", "The rest of the states lies in shells that aren't named, such as most elements' outer s, or in no orbital, as between the atoms."], "caution": "The crystal's structure or ground state is in some doubt; see the notes after the results.", "structure": {"cell": {"a": 14.158, "b": 4.894, "c": 9.433, "beta": 104.31}, "sites": [["C", "4e", 0.0717, 0.1527, 0.0656], ["C", "4e", 0.1556, 0.3248, 0.1434], ["C", "4e", 0.2247, 0.5539, 0.8177], ["C", "4e", 0.2405, 0.1542, 0.2252], ["C", "4e", 0.3017, 0.7105, 0.8967], ["C", "4e", 0.3349, 0.2028, 0.212], ["C", "4e", 0.3959, 0.6594, 0.884], ["C", "4e", 0.4123, 0.0472, 0.2916], ["H", "4e", 0.1301, 0.0416, 0.7189], ["H", "4e", 0.1512, 0.5947, 0.8276], ["H", "4e", 0.1787, 0.0451, 0.564], ["H", "4e", 0.2878, 0.6282, 0.4676], ["H", "4e", 0.3477, 0.1367, 0.6395], ["H", "4e", 0.4564, 0.7196, 0.4457], ["H", "4e", 0.4857, 0.0879, 0.2815], ["N", "4e", 0.0149, 0.6899, 0.4034], ["N", "4e", 0.088, 0.5342, 0.4707]], "relaxed_in": "r²SCAN+rVV10", "starting_structure": "a measured one from the Crystallography Open Database"}, "values": {"filled_shells": {"C 2p": {"electrons_per_atom": 2.8, "centre_eV": -4.45, "lower_mark_eV": -8.9, "upper_mark_eV": -0.7}, "H 1s": {"electrons_per_atom": 0.7, "centre_eV": -5.27, "lower_mark_eV": -9.2, "upper_mark_eV": -2.6}, "N 2p": {"electrons_per_atom": 3.2, "centre_eV": -4.51, "lower_mark_eV": -10.0, "upper_mark_eV": -0.8}}, "shares_within_0.3_eV_of_the_valence_band_top_percent": {"N 2p": 65, "C 2p": 18, "H 1s": 1, "the rest": 16}, "shares_within_0.3_eV_of_the_conduction_band_bottom_percent": {"N 2p": 95, "C 2p": 2, "the rest": 3}, "shares_of_the_highest_filled_state_percent": {"N 2p": 73, "C 2p": 9, "H 1s": 1, "the rest": 18}, "shares_of_the_lowest_empty_state_percent": {"N 2p": 95, "C 2p": 2, "the rest": 3}}, "ground_state": {"method": "r²SCAN+rVV10", "program": "our DFT code", "energy_above_hull_meV_per_atom": 264, "magnetic_order": "none"}, "notes_on_the_results": {"notes": ["The remaining notes are on the crystal's structure and ground state.", "Its volume ends 5% smaller than in the measured structure from which it began. The calculation leaves out thermal and zero-point expansion.", "In our tests on crystals of molecules, so narrow a gap in r²SCAN+rVV10 was typically 25 to 40% narrower than HSE06's, which may itself be too narrow."]}, "run_times": {"this_property": ["Our DFT code, r²SCAN+rVV10 single point with density of states (68 atoms, 45 k-points, 288-point k-mesh for the density of states): 2.7 min on 16 vCPUs (Intel Xeon)."]}}